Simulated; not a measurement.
{"formula": "C14H18Ag2Br4N2", "space_group": "P2_1/c", "property": "band gap", "method": {"name": "HSE06, without phonons or spin–orbit coupling, but for the values that name the coupling", "program": "dft", "known_error": "In our tests on 80 compounds of Cu or Ag, HSE06 missed the measured gap by 0.35 eV on average, and was usually too narrow."}, "notes": ["HSE06's band edges were sought on its k-mesh, at points where the ground state's bands lie at or near their edges, and where its own levels pointed to a narrower gap. So a place that symmetry doesn't fix is usually taken from those bands, and is only rough.", "Coordinates of k are in the reciprocal axes of the conventional cell."], "structure": {"cell": {"a": 8.857, "b": 16.154, "c": 6.846, "beta": 98.35}, "sites": [["Ag", "4e", 0.2261, 0.2469, 0.0989], ["C", "4e", 0.0431, 0.5564, 0.746], ["C", "4e", 0.0747, 0.5162, 0.5562], ["C", "4e", 0.2264, 0.6654, 0.848], ["C", "4e", 0.2645, 0.5346, 0.997], ["C", "4e", 0.3552, 0.6957, 0.9627], ["C", "4e", 0.3923, 0.5626, 0.1179], ["C", "4e", 0.439, 0.644, 0.0999], ["N", "4e", 0.184, 0.5862, 0.8666], ["H", "4e", 0.0081, 0.0113, 0.665], ["H", "4e", 0.0339, 0.1092, 0.782], ["H", "4e", 0.125, 0.5616, 0.4659], ["H", "4e", 0.1556, 0.0348, 0.0897], ["H", "4e", 0.1522, 0.703, 0.7435], ["H", "4e", 0.2225, 0.0285, 0.5001], ["H", "4e", 0.389, 0.7595, 0.9473], ["H", "4e", 0.4525, 0.5205, 0.2251], ["H", "4e", 0.4603, 0.1673, 0.3071], ["Br", "4e", 0.039, 0.1677, 0.3214], ["Br", "4e", 0.3677, 0.1444, 0.8697]], "relaxed_in": "r²SCAN+rVV10", "starting_structure": "a measured one from the Crystallography Open Database"}, "values": {"band_gap_eV": 3.03, "gap_type": "indirect", "valence_top_at": "Γ", "conduction_bottom_at": "zone-boundary point k = (0.5, 0, −0.5)", "least_direct_gap_eV": 3.1, "least_direct_gap_at": "near k = (0.51, 0.08, −0.26)", "band_gap_with_spin_orbit_eV": 2.98}, "ground_state": {"method": "r²SCAN+rVV10", "program": "dft", "energy_above_hull_meV_per_atom": 157, "band_gap_eV": 2.07, "magnetic_order": "none"}, "notes_on_the_results": {"notes": ["The gap with spin–orbit coupling is HSE06's, less the 0.05 eV that the coupling takes from the gap in r²SCAN on this structure.", "The remaining notes are on the crystal's structure and ground state.", "Its volume ends 5% smaller than in the measured structure from which it began. The calculation leaves out thermal and zero-point expansion."]}, "run_times": {"this_property": ["HSE06 single point with band energies (80 atoms, 6 k-points, bands at 7 k-points): 45 s on 32 vCPUs (AMD EPYC).", "r²SCAN single point, 2 runs (80 atoms): 11 s (12 k-points) and 23 s (48 k-points) on 16 vCPUs (AMD EPYC).", "r²SCAN single point with band energies, 3 runs (80 atoms, 12 k-points): from 19 s (bands at 15 k-points) to 32 s (bands at 49 k-points) on 16 vCPUs, summing to 75 s.", "r²SCAN+SOC single point with band energies (80 atoms, 12 k-points, with a search for the band edges over many further k-points): 49 s on 16 vCPUs (AMD EPYC).", "Together these used 66 vCPU-minutes.", "Of these, the runs added for a study of the band edges with spin–orbit coupling (methods run: r²SCAN, r²SCAN+SOC) used 42 vCPU-minutes.", "A calculation may also rest on runs that weren't added for it."]}}